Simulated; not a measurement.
{"formula": "ScFeNiP2", "space_group": "I-4m2", "property": "plasma frequency and Fermi velocity", "method": {"name": "r²SCAN", "program": "The DFT code and BoltzTraP2 26.3.1", "known_error": "In our tests on 28 metals, its plasma frequencies missed the measured ones by 13% in the median and were mostly too high, most of all in the magnets Fe and FeSn, at 1.7 and 2.6 times the measured."}, "notes": ["BoltzTraP2 interpolated the bands from 264 irreducible k-points. The sums over the Fermi surface are at 300 K, without spin–orbit coupling. The plasma frequency is Drude's, unscreened. All electrons are taken to have one mean free path λ, which isn't calculated. Correlations that make electrons heavier are left out.", "These are the figures of the magnetic order that is given, and can change much with that order.", "The remaining notes are on the crystal's structure and ground state.", "r²SCAN puts the magnetic metals Cr, Fe and Co too low in energy beside many of their compounds, so one that has been made can seem unstable, most of all where that element is among its competing phases.", "r²SCAN can give a metal moments that are too large, or that the real one lacks, and can choose the wrong order."], "caution": "The crystal's structure or ground state is in some doubt; see the notes after the results.", "structure": {"cell": {"a": 3.753, "c": 9.211}, "sites": [["Sc", "2a", 0, 0, 0], ["Fe", "2c", 0, 0.5, 0.25], ["Ni", "2d", 0, 0.5, 0.75], ["P", "4e", 0, 0, 0.378]], "relaxed_in": "r²SCAN", "starting_structure": "a calculated one from the Open Quantum Materials Database"}, "values": {"plasma_frequency_eV": 4.08, "rms_fermi_velocity_1e5_m_per_s": 4.76, "resistivity_times_mean_free_path_1e-16_ohm_m2": 15.0, "lowest_plasma_frequency_eV": 3.7, "highest_plasma_frequency_eV": 4.75, "resistivity_times_mean_free_path_along_best_axis_1e-16_ohm_m2": 11.6, "resistivity_times_mean_free_path_along_worst_axis_1e-16_ohm_m2": 17.6, "spin_polarisation_of_current_percent": 43}, "ground_state": {"method": "r²SCAN", "program": "dft", "energy_above_hull_meV_per_atom": 40, "magnetic_order": "ferromagnetic", "kind_of_order_is_decided_in_this_method": false}, "notes_on_the_results": {"notes": ["The plasma frequency is 3.70 eV in the ab plane and 4.75 along c, with a root mean square of 4.08.", "The resistivity times λ is 17.6 × 10⁻¹⁶ Ω m² in the ab plane and 11.6 along c, with a harmonic mean of 15.0.", "The mean plasma frequency is 3.45 eV for the majority spin and 2.19 eV for the minority spin, which add in squares. In these sums the two spins have 0.18 and 0.19 states per eV and atom, with root-mean-square velocities of 5.78 and 3.54 × 10⁵ m/s. With one relaxation time, the current's spin polarisation is 43%, in favour of the majority spin.", "The remaining notes are on the crystal's structure and ground state.", "The magnetic order is undecided, since the lowest states are too close to rank with confidence."]}, "run_times": {"this_property": ["r²SCAN single point with band energies (5 atoms, 1,568 k-points, bands at 108 k-points, spin-polarised): 30 s on 4 vCPUs (AMD EPYC).", "r²SCAN single point with band energies, 2 runs (5 atoms, 1,568 k-points, spin-polarised): 11 s (bands at 264 k-points) and 17 s (bands at 320 k-points) on 16 vCPUs (AMD EPYC).", "BoltzTraP2, band interpolation and Boltzmann transport, 2 runs (5 atoms, 7 bands): 7 s (108 irreducible k-points) and 7 s (264 irreducible k-points) on 4 vCPUs (AMD EPYC).", "Together these used 10 vCPU-minutes."]}}